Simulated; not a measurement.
{"formula": "SrSe", "space_group": "Fm-3m", "property": "relaxed structure and ground state", "method": {"name": "LDA", "program": "dft", "in_general": "The crystal is relaxed with density functional theory in a plane-wave PAW code, using LDA, the local density approximation, with spin. DFT starts from a learned potential's guess (PET-MAD or PET-OMat) where that lies near the starting structure, and from the starting structure too where the guess goes far. A few collinear magnetic orders are tried wherever a moment survives, and the relaxation keeps the starting symmetry unless such an order lowers it. All this is at 0 K, for perfectly ordered crystals, without zero-point energy, spin–orbit coupling, a Hubbard U or long-range dispersion forces.", "caveats": ["Its PAW files were made for PBE, and in tests two programs' LDA formation energies typically differed by 0.01 eV per atom, and by 0.02 in oxides."]}, "structure": {"cell": {"a": 6.123}, "sites": [["Sr", "4a", 0, 0, 0], ["Se", "4b", 0.5, 0.5, 0.5]], "relaxed_in": "LDA", "starting_structure": "a measured one from the Crystallography Open Database", "before_relaxation": {"space_group": "Fm-3m", "cell": {"a": 6.23}, "sites": [["Sr", "4a", 0, 0, 0], ["Se", "4b", 0.5, 0.5, 0.5]]}}, "values": {"volume_Å3_per_atom": 28.7, "density_g_per_cm3": 4.82, "formation_energy_eV_per_atom": -2.127, "band_gap_eV": 1.91, "least_direct_gap_eV": 2.5, "magnetic_order": "none"}, "measured": ["Measured at an unlisted temperature: a = 6.230 Å (Wyckoff, Crystal Structures, volume 1, 1963; COD 9008729). The relaxed volume is 5.1% smaller."], "notes_on_the_results": {"notes": ["Relaxed SrSe: space group Fm-3m, 2 atoms in the primitive cell, 28.70 Å³ per atom, 4.82 g/cm³", "Neighbours: Sr has 6 Se at 3.06 Å [SrSe₆ octahedron]. Se has 6 Sr at 3.06 Å.", "Formation energy: −2.127 eV per atom, from fcc Sr (space group Fm-3m) and trigonal Se (space group P3_121).", "Magnetism: no moments survive from a start with parallel spins.", "Band gap (LDA): 1.91 eV, indirect, from Γ to X. The least direct gap is 2.50 eV, at X."]}, "run_times": {"this_calculation": ["LDA single point, 2 runs (2 atoms): 1 s (6×6×6 k-mesh, spin-polarised) and 2 s (9×9×9 k-mesh) on 4 vCPUs (AMD EPYC).", "LDA relaxation (2 atoms, 6×6×6 k-mesh, 4 steps): 6 s on 4 vCPUs (Intel Xeon).", "LDA single point with band energies, 2 runs (2 atoms, 6×6×6 k-mesh): 2 s (bands at 46 k-points) and 2 s (bands at 6 k-points) on 4 vCPUs.", "Together these used 52 vCPU-seconds."]}}